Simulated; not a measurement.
{"formula": "C14H32Br6P2Se", "space_group": "P-1", "property": "band gap under pressure", "method": {"name": "r²SCAN+rVV10, from cells of slightly less and more volume with the shape and atoms relaxed, at 0 K", "program": "dft", "known_error": "In our tests of r²SCAN on nine mostly stiff crystals without moments, the gap's dE/d ln V was on average 1.0 eV from the measured one and its dE/dP 7 meV per GPa, though a soft crystal's error per GPa can be many times that."}, "notes": ["Its molecules, chains or layers are only weakly bound to one another, so the modulus, and any slope per GPa, is rough.", "The remaining notes are on the crystal's structure and ground state.", "In a crystal of molecules, the gap in r²SCAN+rVV10 was typically 35 to 45% narrower than by G₀W₀ in our tests."], "caution": "Some of these results are doubtful; see the notes after them.", "structure": {"cell": {"a": 7.817, "b": 8.636, "c": 9.919, "alpha": 109.51, "beta": 91.34, "gamma": 103.74}, "sites": [["C", "2i", 0.0884, 0.3095, 0.6487], ["C", "2i", 0.2873, 0.3627, 0.6376], ["C", "2i", 0.3174, 0.975, 0.6263], ["C", "2i", 0.3248, 0.1101, 0.7738], ["C", "2i", 0.3484, 0.5476, 0.6454], ["C", "2i", 0.4146, 0.4765, 0.9501], ["C", "2i", 0.4249, 0.0777, 0.8912], ["H", "2i", 0.0203, 0.3354, 0.5643], ["H", "2i", 0.0393, 0.1745, 0.6322], ["H", "2i", 0.0559, 0.3836, 0.7531], ["H", "2i", 0.1891, 0.1106, 0.8012], ["H", "2i", 0.2361, 0.8546, 0.629], ["H", "2i", 0.2579, 0.0012, 0.5382], ["H", "2i", 0.2913, 0.5551, 0.547], ["H", "2i", 0.3173, 0.2793, 0.5353], ["H", "2i", 0.299, 0.6309, 0.7363], ["H", "2i", 0.2982, 0.4182, 0.9933], ["H", "2i", 0.3638, 0.948, 0.8861], ["H", "2i", 0.3867, 0.588, 0.9346], ["H", "2i", 0.4121, 0.1606, 0.9989], ["H", "2i", 0.4501, 0.9605, 0.6042], ["H", "2i", 0.4353, 0.9108, 0.1244], ["H", "2i", 0.4923, 0.5947, 0.6535], ["P", "2i", 0.4117, 0.3222, 0.7726], ["Se", "1a", 0, 0, 0], ["Br", "2i", 0.0538, 0.7063, 0.9741], ["Br", "2i", 0.1664, 0.1269, 0.2614], ["Br", "2i", 0.3189, 0.6493, 0.2807]], "relaxed_in": "r²SCAN+rVV10", "starting_structure": "a measured one from the Crystallography Open Database"}, "values": {"gap_slope_with_pressure_meV_per_GPa": 60.8, "gap_slope_with_log_volume_eV": -0.83, "least_direct_gap_slope_with_log_volume_eV": -0.88, "hydrostatic_bulk_modulus_GPa": 13.7}, "ground_state": {"method": "r²SCAN+rVV10", "program": "dft", "energy_above_hull_meV_per_atom": 25, "band_gap_eV": 2.31, "magnetic_order": "none"}, "notes_on_the_results": {"notes": ["With 2% less and more volume (steps of 0.02 in ln V), and the shape and atoms relaxed, the pressure changes by +0.30 and −0.25 GPa, which is a bulk modulus of 13.7 GPa. Each 1% of volume changes a by 0.31%, b by 0.47% and c by 0.30%, and the angles too.", "The r²SCAN+rVV10 gap changes by +16 meV when squeezed and by −17 meV when stretched, so dE/d ln V is −0.83 eV and dE/dP is 60.8 meV per GPa.", "The least direct gap changes by +17 meV when squeezed and by −18 meV when stretched, so its dE/d ln V is −0.88 eV and its dE/dP is 64.3 meV per GPa.", "A slope of under 1 eV in the volume is within the method's error, so even its sign is unsure."]}, "run_times": {"this_property": ["r²SCAN+rVV10 relaxation in a fixed cell, 11 runs (55 atoms, 72 k-points): from 22 s (3 steps) to 84 s (6 steps) on 16 vCPUs, summing to 9.6 min.", "r²SCAN+rVV10 single point with band energies, 3 runs (55 atoms, 18 k-points, bands at 67 k-points): 15 to 56 s each on 16 vCPUs, summing to 99 s.", "Together these used 3.0 vCPU-hours."]}}